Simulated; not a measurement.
{"formula": "GaSb", "space_group": "F-43m", "property": "a dopant's or impurity's charge states, levels and formation energy", "of": {"defect": "interstitial Li"}, "series": ["Guests between the atoms in GaSb (F-43m)", "Li between the atoms in different crystals"], "results": {"r²SCAN+rVV10": {"method": {"name": "r²SCAN+rVV10 supercell at one k-point, searched from several starting structures in PBEsol, corrected for its size, and set against HSE06's band edges, with the energies of the states that are stable or nearly so from a larger supercell of 128 atoms at four k-points", "program": "VASP 6.6.1 for the supercells and the alignment of the band edges, and our DFT code for the host's permittivities, gap in HSE06 and competing phases, with our own scripts for the search, the relaxations and the size correction", "known_error": "As it's run here, against 10 measured levels of interstitials (all in Si or Ge), this method was 0.08 eV off on average, or 7% of the gap (18% at worst), where guessing mid-gap is 27% off. Any that it didn't find in the gap (2) count as at its edge. That passed our mark. The tests of the method as it's run here weren't blind: the calculation, and our rules for which values count, were refined after results on those cases had been seen, though nothing was fitted to them. Formation energies were checked only for 8 interstitial 3d metals in Si, and were 0.43 eV (16%) from measured ones on average, and mostly too low.", "formation_energies": "They are VASP's, all lowered by 0.02 eV, which is our DFT code's difference from it on single points at a charge of +1, each with its own elements. That is because VASP's PAW files here are lighter."}, "values": {"host_band_gap_in_HSE06_eV": 0.88, "stable_charges": [1, 0], "transition_levels": [{"charges": "+1/0", "rests_on": "a hydrogen-like model with r²SCAN's band mass", "above_valence_band_eV": 0.88, "below_conduction_band_eV": 0.0, "kind": "shallow donor"}], "formation_energy_with_fermi_level_at_valence_band_top_eV": {"+1": 0.0, "0": 0.87}, "formation_energy_with_fermi_level_in_mid_gap_eV": 0.44, "growth_for_these_energies": {"favours_the_defect": "most", "chemical_potentials_from_elements_at_0_K_eV": {"Li": -0.85}, "in_equilibrium_with": ["solid Li₂Ga₇ from the Materials Project", "solid Li₃Sb from the Materials Project"]}}, "bader_charges": {"method": "Bader's partition of r²SCAN+rVV10's density in our DFT code, on VASP's structures and spins, in units of e. They are usually much smaller than formal charges.", "by_the_cell's_charge": {"+1": {"guest": 0.88, "nearest_neighbours": [{"element": "Ga", "count": 4, "mean_charge": 0.28, "in_the_perfect_crystal": 0.37}, {"element": "Sb", "count": 6, "mean_charge": -0.43, "in_the_perfect_crystal": -0.37}]}}}, "second_code": {"method": "Our DFT code repeated the stable states in r²SCAN+rVV10 as single points on VASP's structures and spins, with its own PAW files and its own energies of the elements. It then searched each for a lower electronic state, with the spin free and the atoms held. The structures, the band edges, any change in a larger supercell and any hydrogen-like estimate are taken from the first calculation, so those aren't checked.", "formation_energy_from_the_elements_in_mid_gap": {"VASP_eV": -0.4, "dft_eV": -0.41, "difference_as_percent": -4.3}, "search_by_charge": {"+1": "It found no state more than 0.05 eV lower."}}}, "HSE06": {"method": {"name": "HSE06 supercell at one k-point, with the atoms relaxed from where r²SCAN+rVV10 left them after a search in PBEsol, and corrected for its size, with r²SCAN+rVV10's changes of energy in a larger supercell of 128 atoms at four k-points", "program": "Our DFT code, after the semilocal runs in VASP 6.6.1, with our own scripts for the search, the relaxations and the size correction", "known_error": "As it's run here, against 9 measured levels of interstitials (all in Si or Ge), this method was 0.13 eV off on average, or 12% of the gap (28% at worst), where guessing mid-gap is 26% off. Any that it didn't find in the gap (2) count as at its edge. That missed our pass mark, since it lacked over a fifth of the levels. It gave no value for 1 more. The tests of the method as it's run here weren't blind: the calculation, and our rules for which values count, were refined after results on those cases had been seen, though nothing was fitted to them."}, "values": {"host_band_gap_eV": 0.88, "stable_charges": [1, 0], "transition_levels": [{"charges": "+1/0", "rests_on": "a hydrogen-like model with r²SCAN's band mass", "above_valence_band_eV": 0.88, "below_conduction_band_eV": 0.0, "kind": "shallow donor"}]}}, "DD-RSH-CAM": {"method": {"name": "DD-RSH-CAM supercell at one k-point, with the atoms relaxed from where r²SCAN+rVV10 left them after a search in PBEsol, and corrected for its size, with r²SCAN+rVV10's changes of energy in a larger supercell of 128 atoms at four k-points", "program": "Our DFT code, after the semilocal runs in VASP 6.6.1, with our own scripts for the search, the relaxations and the size correction", "known_error": "As it's run here, against 9 measured levels of interstitials (all in Si or Ge), this method was 0.23 eV off on average, or 20% of the gap (54% at worst), and mostly too high, where guessing mid-gap is 26% off. Any that it didn't find in the gap (2) count as at its edge. That missed our pass mark, since it lacked over a fifth of the levels. It gave no value for 1 more. The tests of the method as it's run here weren't blind: the calculation, and our rules for which values count, were refined after results on those cases had been seen, though nothing was fitted to them."}, "values": {"host_band_gap_eV": 1.01, "stable_charges": [1, 0], "transition_levels": [{"charges": "+1/0", "rests_on": "a hydrogen-like model with r²SCAN's band mass", "above_valence_band_eV": 1.01, "below_conduction_band_eV": 0.0, "kind": "shallow donor"}]}}}, "agreement": "The functionals r²SCAN+rVV10, HSE06 and DD-RSH-CAM agree that this defect can turn positive (a donor level), and that it is stable at a charge of +1 and 0. A level counts here however deep it is, and needn't dope the crystal. The one level that can be compared is (+1/0): r²SCAN+rVV10, HSE06 and DD-RSH-CAM make it shallow by the same hydrogen-like model, and differ by under 1% of the gap. These results aren't independent: the hybrids start from r²SCAN+rVV10's structures and spins, or from each other's, and try no other charge, and r²SCAN+rVV10 takes HSE06's band edges.", "formation_energy_from_the_elements_in_mid_gap": {"about": "The guest comes from its element at 0 K, and any atom that it replaces returns to its own, so no compound limits their chemical potentials. The Fermi level is in the middle of HSE06's gap, and each method has its own lowest charge there. The elements have r²SCAN's structures and magnetic orders in each method, but for weak moments and moves worth under 0.05 eV, and any change that r²SCAN found in a larger supercell is added in each. Unless it's noted otherwise, the r²SCAN and rev-vdW-DF2 values are VASP's, shifted by our DFT code's difference from it on single points in r²SCAN. The HSE06 value comes from the same code and supercells as its levels, with no dispersion forces. The rev-vdW-DF2 value comes from single points in VASP on r²SCAN's structures and spins, at each charge within 0.5 eV of the lowest in r²SCAN. HSE06's and rev-vdW-DF2's formation energies haven't been checked against measurements.", "r²SCAN+rVV10": {"program": "VASP, shifted towards our DFT code", "charge": 1, "energy_eV": -0.41}, "HSE06": {"program": "our DFT code", "charge": 1, "energy_eV": -0.31, "by_charge_with_fermi_level_at_valence_band_top_eV": {"+1": -0.75}}, "rev-vdW-DF2": {"program": "VASP, shifted towards our DFT code", "charge": 1, "energy_eV": -0.34}, "agreement": {"on_the_sign": "they agree", "spread_eV": 0.1, "spread_as_percent_of_the_mean_size": 28}}, "explaining_quantities": {"about": "These are for the first supercell, and the charges that came out stable, except those whose energy is only an estimate. Each functional relaxes from the last one's structure, and stops once it's predicted to gain under 8 meV more (16 in r²SCAN, after its first step), so distances may be a few hundredths of an Å off its own minimum, or still the last one's. One k-point can split bonds that should be equal, by as much as 6% for a soft centre in a narrow gap, and so a splitting of that size doesn't show a real distortion. A guest's move off its site may be false too. Orbitals are Kohn–Sham ones at the supercell's one k-point, which misses the band edges, and count from that functional's own valence-band top with no correction for the cell's charge, so they aren't transition levels. The nearest atoms needn't all be bonded.", "host_band_edges_on_r²SCAN+rVV10's_structure_with_the_mean_potentials_aligned": {"r²SCAN+rVV10": {"valence_band_top_eV": 0.0, "conduction_band_bottom_eV": 0.5}, "HSE06": {"valence_band_top_eV": -0.2, "conduction_band_bottom_eV": 0.67}}, "host_static_permittivity_in_r²SCAN_principal_values": [16.3, 16.3, 16.3], "r²SCAN+rVV10": {"moments_and_shares": "within VASP's atomic spheres", "by_charge": {"+1": {"no_atom_moved_in_this_functional": true, "nearest_atoms_Å": {"Ga": [2.71, 2.71, 2.74, 2.76], "Sb": [3.05, 3.06, 3.06, 3.07, 3.07, 3.08]}, "largest_move_of_a_host_atom_Å": 0.1, "the_cell's_moment_μB": 0, "highest_filled_orbital": {"eV": -0.17, "percent_on_the_guest": 0}, "lowest_empty_orbital": {"eV": 1.14, "percent_on_the_guest": 0}}}}, "HSE06": {"moments_and_shares": "Hirshfeld's and Voronoi's, in our DFT code", "by_charge": {"+1": {"no_atom_moved_in_this_functional": true, "nearest_atoms_Å": {"Ga": [2.71, 2.71, 2.74, 2.76], "Sb": [3.05, 3.06, 3.06, 3.07, 3.07, 3.08]}, "largest_move_of_a_host_atom_Å": 0.1, "the_cell's_moment_μB": 0, "highest_filled_orbital": {"eV": -0.23, "percent_on_the_guest": 0}, "lowest_empty_orbital": {"eV": 1.55, "percent_on_the_guest": 2}}}}, "DD-RSH-CAM": {"moments_and_shares": "Hirshfeld's and Voronoi's, in our DFT code", "by_charge": {"+1": {"no_atom_moved_in_this_functional": true, "nearest_atoms_Å": {"Ga": [2.71, 2.71, 2.74, 2.76], "Sb": [3.05, 3.06, 3.06, 3.07, 3.07, 3.08]}, "largest_move_of_a_host_atom_Å": 0.1, "the_cell's_moment_μB": 0, "highest_filled_orbital": {"eV": -0.21, "percent_on_the_guest": 0}, "lowest_empty_orbital": {"eV": 1.54, "percent_on_the_guest": 2}}}}}, "structure": {"host": {"relaxed_in": "r²SCAN+rVV10", "relaxed_by": "our DFT code", "cell": {"a": 6.105}, "sites": [["Ga", "4a", 0, 0, 0], ["Sb", "4c", 0.25, 0.25, 0.25]], "starting_structure": "a calculated one from the Materials Project"}, "defect_in_r²SCAN+rVV10": {"supercell_vectors_Å": [[9.157, 0.0, -9.157], [0.0, 9.157, -9.157], [9.157, 9.157, 0.0]], "the_16_nearest_atoms_from_the_guest_by_charge_Å": {"+1": [["Ga", 1.58, -1.55, -1.56], ["Ga", -1.56, -1.55, 1.59], ["Ga", -1.57, 1.6, -1.58], ["Ga", 1.6, 1.6, 1.59], ["Sb", 0.01, -3.05, 0.01], ["Sb", -3.06, 0.02, 0.01], ["Sb", 0.0, 0.01, -3.06], ["Sb", 0.0, 3.07, 0.02], ["Sb", 3.07, 0.01, 0.01], ["Sb", 0.01, 0.02, 3.08], ["Ga", -1.54, -4.57, -1.52], ["Ga", -4.58, -1.52, -1.52], ["Ga", -1.54, -1.53, -4.57], ["Ga", 1.54, -4.57, 1.55], ["Ga", 1.54, 1.55, -4.57], ["Ga", 1.54, 4.59, -1.51]]}}}, "notes": {"on all the methods": ["Charges from +1 to −1 were calculated, in a supercell of 54 atoms whose images lie 12.9 Å apart. There, at one mean-value k-point, away from Γ, VASP relaxed 33 defect structures with PBEsol, and then, with r²SCAN+rVV10, the best at each charge that the defect held. A relaxation stops, often at its first step in the second functional, once it is predicted to gain under 4 meV more in the first or 8 meV in the second (16 after its first step), and that gain is counted. One that runs out of steps may have up to 50 meV left. The size correction (after Kumagai and Oba) uses a static permittivity of 16.3. Across a direct gap of only 0.53 eV that permittivity may be too large, and so the correction too small. Of the structures in PBEsol, 24 began from random places, at a charge of +1. An earlier best structure at each such charge was also relaxed further in PBEsol, towards a tolerance of 0.2 meV. Where PBEsol left other forms near the best there, the lowest few were relaxed in r²SCAN+rVV10 too. That stage found no clearly lower state that is counted.", "At a charge of +1, it has 4 Ga at 2.71 to 2.76 Å and 6 Sb at 3.06 Å.", "Only its likeliest places and some random ones were calculated, so a lower one may have been missed.", "A guest that takes a host atom's site, and leaves that atom between the others, can count as this defect too, but the search often misses such forms. The values aren't compared with those of the two as separate defects, which may cost less.", "Only the nearest neighbours are listed, so longer bonds may be left out.", "Every value leaves out spin–orbit coupling, which in r²SCAN+rVV10 narrows the host's gap by 0.22 eV (42%).", "The host was relaxed with its symmetry kept. On a coarser k-mesh that both codes took, VASP's gap with the supercell's PAW files differs from our DFT code's in HSE06 by +0.007 eV (+0.8%), and in DD-RSH-CAM by +0.060 eV (+5.9%). The conduction-band bottom is set by our DFT code's gap, so depths below it from VASP's cells would change by as much against VASP's own.", "DD-RSH-CAM's share of exact exchange comes from the electronic permittivity in r²SCAN, and wasn't made self-consistent. Fitted to the screening in the random-phase approximation on r²SCAN's bands, its inverse range is 1.16 Å⁻¹.", "The search can still miss a lower structure. In 91 settled defects of a random sample, twelve further random starting structures at each charge that they held lowered the least energy at some Fermi level by over 0.1 eV in 11, in r²SCAN's first supercell. The median of those falls was 0.4 eV (17% of the gap), and the largest 1.9 eV. Counting unstable charges too, 27 of 424 states fell by over 0.1 eV. This record's search had one more round than was tested there, and how often that still misses a structure wasn't measured.", "To scale any error here, 0.1 eV is 11% of this crystal's gap in HSE06. The tests and other runs of ours that the methods' notes cite mostly used earlier builds of the programs."], "on r²SCAN+rVV10": ["Aligned by the mean electrostatic potential, HSE06's valence-band top lies 0.20 eV below r²SCAN+rVV10's, and its conduction-band bottom 0.18 eV above r²SCAN+rVV10's, whose gap is 0.50 eV with the supercell's settings. Unless it is said below, a deep level stays put while those edges move, so its depth changes by that edge's shift.", "With r²SCAN+rVV10, VASP also relaxed the states that are stable or nearly so in a larger supercell, of 128 atoms whose images lie 17.3 Å apart, and corrected them likewise. That changed their energies by 0.00 eV at +1. In that cell they and the perfect crystal were last relaxed with four k-points in place of one, which by itself changed their energies by up to 0.01 eV. The results include those changes, while the structures are the first cell's. Any other charge takes the change of the nearest one that was repeated. Counting from the valence-band top, the first cell alone gave (+1/0) shallow, under 0.01 eV from the conduction-band bottom by a hydrogen-like model.", "The level (+1/0) is shallow: no deeper state of its electron was found by a search that began in PBEsol, and a hydrogen-like model with a calculated band mass of 0.056 free-electron masses binds it by under 0.01 eV.", "From its element at 0 K, whatever else that would form, it costs 0.85 eV less.", "The chemical potentials rest on energies at 0 K in r²SCAN+rVV10, by our DFT code, of the elements, the host and any competing phases, each relaxed within its symmetry and searched for lower magnetic states in small cells. Those phases were picked from lists of known and predicted crystals by earlier calculations and learned potentials' estimates, so one may have been missed. Unmeasured cells that seem to be only the host with a little of the guest weren't counted.", "The potentials depend on a compound of which our lists have no measured structure. If it isn't really so stable, the defect would usually cost less."], "on HSE06": ["Our DFT code then relaxed the perfect cell and two of the defect's structures in HSE06, on the same lattice but without dispersion forces. The perfect cell's atoms hardly moved. The valence-band top is the perfect cell's highest level, moved by HSE06's step from its k-point to the true top, and the gap of 0.9 eV is HSE06's by our DFT code.", "At each structure's end our DFT code searched for a lower electronic state, with the net spin free. The atoms were held in that search, so it can miss a state that is lower only once they have moved. For the states that count it found none more than 0.03 eV lower.", "With r²SCAN+rVV10, VASP also relaxed the states that are stable or nearly so in a larger supercell, of 128 atoms whose images lie 17.3 Å apart, and corrected them likewise. That changed their energies by 0.00 eV at +1. In that cell they and the perfect crystal were last relaxed with four k-points in place of one, which by itself changed their energies by up to 0.01 eV. HSE06 wasn't run in that cell, and its energies at those charges are given the same changes. Any other charge takes the change of the nearest one that was repeated.", "As the Fermi level rises through the gap, the defect's charge goes from +1 to 0. (+1/0) is shallow: no deeper state of its electron was found, and a hydrogen-like model with a calculated band mass of 0.056 free-electron masses binds it by under 0.01 eV. No negative state was found to be stable in the gap.", "Counting from the valence-band top, the study from r²SCAN+rVV10's energies, in the same gap, has (+1/0) shallow, under 0.01 eV from the conduction-band bottom by a hydrogen-like model.", "In HSE06 some of the charge is in a band at a charge of 0, so that state is left out.", "The defect's own relaxation in HSE06 gained 0.00 eV at +1.", "These further numbers aren't settled. A state at a charge of 0 isn't counted, since some of the charge is in a band. If it is counted, then by HSE06's own states, at +1 and 0, (+1/0) lies 0.49 eV inside the conduction band. The energy of so spread an electron depends on the cell. At its one k-point, the perfect crystal's lowest empty level lies 0.73 eV above the conduction-band bottom, and the electron gains up to 0.09 eV by exchange with itself.", "A shallow level's depth isn't the hybrid's own, since the model takes the mass and permittivity that the study in r²SCAN used."], "on DD-RSH-CAM": ["Our DFT code then relaxed the perfect cell and two of the defect's structures in DD-RSH-CAM, on the same lattice but without dispersion forces. The perfect cell's atoms hardly moved. The valence-band top is the perfect cell's highest level, moved by DD-RSH-CAM's step from its k-point to the true top, and the gap of 1.0 eV is DD-RSH-CAM's by our DFT code. DD-RSH-CAM's share of exact exchange falls from 100% at short range to 7% at long range, which is the inverse of the crystal's electronic permittivity, and is half way between at 0.4 Å.", "At each structure's end our DFT code searched for a lower electronic state, with the net spin free. The atoms were held in that search, so it can miss a state that is lower only once they have moved. For the states that count it found none more than 0.03 eV lower.", "With r²SCAN+rVV10, VASP also relaxed the states that are stable or nearly so in a larger supercell, of 128 atoms whose images lie 17.3 Å apart, and corrected them likewise. That changed their energies by 0.00 eV at +1. In that cell they and the perfect crystal were last relaxed with four k-points in place of one, which by itself changed their energies by up to 0.01 eV. DD-RSH-CAM wasn't run in that cell, and its energies at those charges are given the same changes. Any other charge takes the change of the nearest one that was repeated.", "As the Fermi level rises through the gap, the defect's charge goes from +1 to 0. (+1/0) is shallow: no deeper state of its electron was found, and a hydrogen-like model with a calculated band mass of 0.056 free-electron masses binds it by under 0.01 eV. No negative state was found to be stable in the gap.", "Counting from the valence-band top, the study from r²SCAN+rVV10's energies, in HSE06's gap of 0.9 eV, has (+1/0) shallow, under 0.01 eV from the conduction-band bottom by a hydrogen-like model.", "The defect's own relaxation in DD-RSH-CAM gained 0.00 eV at +1 and 0.00 eV at 0.", "A shallow level's depth isn't the hybrid's own, since the model takes the mass and permittivity that the study in r²SCAN used."]}, "run_times": ["HSE06 single point, with a search for lower states, in our DFT code (54 atoms): 175 s on 8 vCPUs (AMD EPYC).", "HSE06 relaxation, with a search for lower states, in our DFT code, 3 runs (54 to 55 atoms): 77 to 568 s each on 8 vCPUs (AMD EPYC, Intel Xeon).", "HSE06 band edges of the host in our DFT code (2 atoms): 7 s on 16 vCPUs (AMD EPYC).", "DD-RSH-CAM single point, with a search for lower states, in our DFT code (54 atoms): 216 s on 8 vCPUs (AMD EPYC).", "DD-RSH-CAM relaxation, with a search for lower states, in our DFT code, 3 runs (54 to 55 atoms): 134 to 1,165 s each on 8 vCPUs (AMD EPYC, Intel Xeon).", "DD-RSH-CAM band edges of the host in our DFT code (2 atoms): 6 s on 16 vCPUs (AMD EPYC).", "HSE06 single point of a reference in our DFT code (1 atoms): 7 s on 8 vCPUs (AMD EPYC).", "r²SCAN+rVV10 single point, with a search for lower states, in our DFT code, 2 runs (54 to 55 atoms): 44 to 67 s each on 8 vCPUs (AMD EPYC, Intel Xeon).", "r²SCAN+rVV10 single point of a reference in our DFT code (1 atoms): 2 s on 8 vCPUs (AMD EPYC)."]}